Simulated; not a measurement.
{"formula": "Rb2Mg(SO4)2·6H2O", "space_group": "P2_1/c", "property": "band gap under pressure", "method": {"name": "r²SCAN, from cells of slightly less and more volume with the shape and atoms relaxed, at 0 K", "program": "dft", "known_error": "In our tests of r²SCAN on nine mostly stiff crystals without moments, the gap's dE/d ln V was on average 1.0 eV from the measured one and its dE/dP 7 meV per GPa, though a soft crystal's error per GPa can be many times that."}, "notes": ["The remaining notes are on the crystal's structure and ground state.", "The gap in r²SCAN is typically 20 to 30% too narrow, by our tests."], "structure": {"cell": {"a": 6.224, "b": 12.393, "c": 9.177, "beta": 105.71}, "sites": [["Rb", "4e", 0.343, 0.1514, 0.6292], ["Mg", "2a", 0, 0, 0], ["H", "4e", 0.013, 0.6869, 0.6485], ["H", "4e", 0.0754, 0.5976, 0.7728], ["H", "4e", 0.0871, 0.127, 0.2428], ["H", "4e", 0.3193, 0.0932, 0.2157], ["H", "4e", 0.3269, 0.6428, 0.5256], ["H", "4e", 0.3416, 0.5602, 0.401], ["S", "4e", 0.2726, 0.6383, 0.0973], ["O", "4e", 0.017, 0.1115, 0.8308], ["O", "4e", 0.0601, 0.6764, 0.1247], ["O", "4e", 0.1626, 0.1104, 0.1649], ["O", "4e", 0.2268, 0.5747, 0.9562], ["O", "4e", 0.2955, 0.5673, 0.4944], ["O", "4e", 0.3944, 0.5686, 0.2252], ["O", "4e", 0.4163, 0.7323, 0.0885]], "relaxed_in": "r²SCAN", "starting_structure": "a measured one from the Crystallography Open Database"}, "values": {"gap_slope_with_pressure_meV_per_GPa": 174, "gap_slope_with_log_volume_eV": -4.58, "least_direct_gap_slope_with_log_volume_eV": -4.6, "hydrostatic_bulk_modulus_GPa": 26.4}, "ground_state": {"method": "r²SCAN", "program": "dft", "energy_above_hull_meV_per_atom": 0, "band_gap_eV": 5.86, "magnetic_order": "none"}, "notes_on_the_results": {"notes": ["With 2% less and more volume (steps of 0.02 in ln V), and the shape and atoms relaxed, the pressure changes by +0.55 and −0.50 GPa, which is a bulk modulus of 26.4 GPa. Each 1% of volume changes a by 0.34%, b by 0.31% and c by 0.30%, and the angles too.", "The r²SCAN gap changes by +91 meV when squeezed and by −92 meV when stretched, so dE/d ln V is −4.58 eV and dE/dP is 173.8 meV per GPa.", "The gap stays direct, so the least direct gap has nearly the same slope."]}, "run_times": {"this_property": ["r²SCAN relaxation in a fixed cell, 9 runs (62 atoms, 60 k-points): from 30 s (2 steps) to 74 s (6 steps) on 16 vCPUs (AMD EPYC), summing to 7.6 min.", "r²SCAN single point with band energies, 3 runs (62 atoms, 12 k-points): from 17 s (bands at 33 k-points) to 23 s (bands at 34 k-points) on 16 vCPUs (AMD EPYC), summing to 62 s.", "Together these used 2.3 vCPU-hours."]}}